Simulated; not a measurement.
{"formula": "FeGa2S4", "space_group": "I-42m", "property": "electronic permittivity and Born charges", "method": {"name": "HSE06 perturbation theory, with the ions held, on the structure from r²SCAN, in its magnetic order and averaged over that order's domains", "program": "dft", "known_error": "In our tests of HSE06 on 15 magnetic insulators, beside four in which it gave no value or didn't finish, the electronic permittivity was typically 6% from the measured one, and no crystal's mean error was much over 10%, except in two compounds of Eu, whose values were 20 and 51% too high."}, "notes": ["The indices and the reflectance, at normal incidence, hold well below the gap and above the vibrations, and the polarisability is by Clausius and Mossotti's relation. A single permittivity is a mean over directions, and the single index and the reflectance follow from the mean electronic permittivity. The principal indices are listed lowest first, and the birefringence is their spread.", "Tensors have x along a and y in the plane of a and b, and a Born tensor is that of the atom at its site's listed position, with a row for each direction of the field.", "The structure's stability wasn't tested in HSE06.", "The remaining notes are on the crystal's structure and ground state.", "r²SCAN can choose the wrong magnetic order, or give one to a crystal that really has none."], "caution": "Some of these results are doubtful; see the notes after them.", "structure": {"cell": {"a": 5.178, "c": 10.967}, "sites": [["Fe", "2a", 0, 0, 0], ["Ga", "4d", 0, 0.5, 0.25], ["S", "8i", 0.2437, 0.2437, 0.3759]], "relaxed_in": "r²SCAN", "starting_structure": "a calculated one from the Alexandria database"}, "values": {"electronic_permittivity": 5.52, "refractive_index": 2.35, "principal_refractive_indices": [2.333, 2.358, 2.358], "birefringence": 0.025, "reflectance_below_the_gap": 0.162, "electronic_polarisability_Å3_per_formula_unit": 21.1, "electronic_permittivity_tensor": [[5.56, 0, 0], [0, 5.56, 0], [0, 0, 5.44]], "born_charges_e": [{"site": "Fe", "mean": 1.76, "tensor": [[1.56, 0, 0], [0, 1.56, 0], [0, 0, 2.16]]}, {"site": "Ga", "mean": 2.63, "tensor": [[2.83, -0.46, 0], [0.46, 2.83, 0], [0, 0, 2.23]]}, {"site": "S", "mean": -1.76, "tensor": [[-1.81, 0.6, -0.31], [0.6, -1.81, -0.31], [-0.35, -0.35, -1.66]]}]}, "ground_state": {"method": "r²SCAN", "program": "dft", "energy_above_hull_meV_per_atom": 0, "magnetic_order": "antiferromagnetic"}, "notes_on_the_results": {"notes": ["Where the gap without exact exchange is narrow or closed, as it is here, HSE06's electronic permittivity can be far off.", "The remaining notes are on the crystal's structure and ground state.", "Without a U, the gap in r²SCAN of a compound with moments on an open d shell can be several times too narrow."]}, "run_times": {"this_property": ["HSE06 single point (14 atoms, 30 k-points, spin-polarised): 35 s on 16 vCPUs (AMD EPYC).", "HSE06 DFPT permittivity and Born charges with their ground state (14 atoms, 30 k-points, further k-points of its own for the field's response, spin-polarised): 7.1 min on 32 vCPUs (Intel Xeon).", "Together these used 4.0 vCPU-hours."]}}